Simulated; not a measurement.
{"formula": "Zn2CoBr6", "space_group": "Ibam", "property": "magnetic ground state among collinear orders", "method": {"name": "r²SCAN+U+rVV10 (U = 2.3 eV on Co)", "program": "dft", "known_error": "On oxides and halides with a U in our tests, it told rightly whether a magnet has a net moment or is an antiferromagnet in 158 of 184, missed measured ordered moments by 0.3 μB on average, and gave an order to 10 of 11 that really have none. Its competing phases and elements may have used any of our builds. Put on one zero, their energies agreed within 0.13 meV per atom in nine of ten, but about one magnetic run in fifty ended in another state."}, "notes": ["The moments are spins alone, and a site's is that within a sphere whose radius is about 0.4 of its atom's shortest bond.", "A label such as Br2 counts that element's sites, in the structure's order.", "In our tests on five chlorides and bromides, the gap in r²SCAN with a U was up to 1.5 eV too narrow."], "caution": "Some of these results are doubtful; see the notes after them.", "structure": {"cell": {"a": 6.414, "b": 13.457, "c": 12.584}, "sites": [["Zn", "8j", 0.1017, 0.176, 0], ["Co", "4a", 0, 0, 0.25], ["Br", "8j", 0.2299, 0.346, 0], ["Br", "16k", 0.2487, 0.3973, 0.3427]], "relaxed_in": "r²SCAN+U+rVV10 (U = 2.3 eV on Co)", "starting_structure": "a calculated one from the Alexandria database"}, "values": {"magnetic_order": "antiferromagnetic", "kind_of_order_is_decided_in_this_method": true, "net_moment_μB_per_formula_unit": 0.0, "site_moments_μB": {"Co": [2.61, -2.61], "Br2": [0.04, -0.04]}, "list_of_orders": [{"order": "spins opposed in all of the Co–Co pairs at 6.29 Å, all at 6.41 Å and half at 7.45 Å", "energy_meV_per_magnetic_atom": -1.5}, {"order": "spins opposed in all of the Co–Co pairs at 6.29 Å, none at 6.41 Å and none at 7.45 Å", "energy_meV_per_magnetic_atom": -1.4}, {"order": "the ground state's order (spins opposed in all of the Co–Co pairs at 6.29 Å, none at 6.41 Å and all at 7.45 Å)", "energy_meV_per_magnetic_atom": -1.4}, {"order": "spins opposed in half of the Co–Co pairs at 6.29 Å, all at 6.41 Å and half at 7.45 Å", "energy_meV_per_magnetic_atom": -0.8}, {"order": "parallel spins", "energy_meV_per_magnetic_atom": 0}]}, "ground_state": {"method": "r²SCAN+U+rVV10", "program": "dft", "energy_above_hull_meV_per_atom": 38}, "notes_on_the_results": {"notes": ["By their coarse meshes of k-points, the list's energies can be several meV off.", "The crystal's relaxation moved far from the starting structure.", "The crystal's relaxation began in space group C2/c with 18 atoms in the primitive cell, and ended within 0.03 Å of the higher symmetry of space group Ibam.", "Spins are opposed in all of the Co–Co pairs at 6.29 Å and in none at 6.41 Å. The spins form alternating (011) layers, 4.6 Å apart. With its spins parallel, the net moment is 3.00 μB per formula unit, which counts the spin outside the spheres too.", "No state is clearly lower than this one, of those found from nine collinear starts. The list's distances and energies, per Co, are from rougher runs with fewer k-points, on the structure relaxed from parallel spins. With the two compared states relaxed and with the full k-points, this state lies 1.4 meV per Co below parallel spins. The list leaves out further states, from −0.7 up.", "The electrons with a U may settle in several states, and this is the lowest that a search found in this cell."]}}